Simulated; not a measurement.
{"reaction": "SnH2(NH2Me) → SnH2 + MeNH2", "what": "Loss of NH2Me from dihydrido(methylamine)tin as a neutral molecule, in the gas", "ligands": {"NH2Me": "methylamine"}, "about": "Each species is calculated as one uncharged molecule in vacuum, in its lowest form found, whatever its form in a real solid, liquid or vapour. Molecules are chosen to fill series, and some have never been made.", "series": ["Loss of NH2Me from MH2(NH2Me) as a neutral molecule, in the gas", "Loss of L from SnH2L as a neutral molecule, in the gas"], "method": {"program": "The DFT code, in Gaussian basis sets, with all electrons and scalar relativity (X2C).", "structures": "Shapes, conformers and spins were searched with the learned potential OrbMol-v2. The lowest few of each spin were then relaxed in PBE0-D3(BJ), which also gave the harmonic vibrations. That used x2c-TZVPPall on C and H, and the energies' basis on other atoms.", "energies": "Single points on those structures, each with a search for lower electronic states, in x2c-TZVPPall (quadruple zeta from K on) with added diffuse functions, and with no counterpoise correction. Open shells are unrestricted, and so is a singlet where that lowers it. Each species has the spin that is lowest in ωB97M-V, which is the main method. ωB97M(2) is a double hybrid.", "CCSD(T)": "On restricted Hartree–Fock orbitals, in x2c-TZVPPall, plus MP2's change on going to x2c-QZVPPall with added diffuse functions. Hf to Hg instead have cc-pwCVTZ-PP and cc-pwCVQZ-PP, with core potentials. The valence is correlated, with any shells just under it, and the rest is frozen. It isn't extrapolated to a complete basis.", "thermal_terms": "An ideal gas at 1 bar, of rigid rotors with PBE0-D3(BJ)'s unscaled harmonic vibrations. The entropy of modes under about 100 cm⁻¹ is damped by Grimme's formula. Only one conformer counts, so entropies and free energies of floppy molecules are rough. All the methods share these terms, and the spin–orbit shift.", "charges_and_bond_orders": "Intrinsic charges and spin populations come from the DFT code's own form of intrinsic atomic orbitals, and bond orders are Wiberg–Mayer indices in similar orbitals.", "spin_orbit_coupling": "Its shift is that of self-consistent two-component PBE0, in a triple-zeta basis with spin–orbit core potentials on heavy atoms. A light degenerate radical has its first-order lowering instead, and a free F, Cl or Br atom has its hydride's shift plus that lowering (an atom's from the DFT code's built-in PBE atom)."}, "check_against_measurements": "This reaction counts as unchecked, as the check had too few cases like it. On 25 measured binding enthalpies of neutral ligands (mostly CO on transition metals, and amines and ethers on group 13), ωB97M-V is off by a mean of 13 kJ/mol (12%), and misses the marks that were set beforehand.", "check_of_the_search": "Of 139 random reactions that were searched again, with 2.5 times the effort and other random starts, 0 of 263 species and 2 of 32 saddles came out over 4 kJ/mol lower. The largest fall in a barrier was 41 kJ/mol (13%). The reaction enthalpies moved by a mean of 0.1 kJ/mol (0.04%). That leaves out 1 whose repeat hadn't ended.", "products_less_reactants": {"enthalpy_at_298_K_kJ_per_mol": {"ωB97M-V": 95.2, "PBE0-D3(BJ)": 99.6, "r²SCAN-D4": 104.5, "ωB97M(2)": 98.1, "CCSD(T)": 94.3}, "agreement": "The 5 values agree on its sign. They span 10 kJ/mol, or 11% of ωB97M-V's.", "its_parts_kJ_per_mol": {"ωB97M-V electronic energy": 106.3, "spin–orbit shift": -1.0, "PBE0-D3(BJ) zero-point energy": -13.4, "heating to 298 K": 3.2}, "PBE0-D3(BJ)_entropy_at_298_K_J_per_mol_K": 137, "ωB97M-V_Gibbs_energy_at_1_bar_kJ_per_mol": {"298 K": 54, "500 K": 26, "700 K": -1}, "D3(BJ)_dispersion's_part_of_PBE0's_value_kJ_per_mol": 8.2}, "the_broken_bond_in_PBE0-D3(BJ)": {"ligand": "NH2Me", "distances_Å": {"Sn–N": 2.365}, "bond_order": 0.45, "relaxed_force_constant_N_per_m": 82, "ligand's_intrinsic_charge_e": 0.25, "ligand's_Bader_charge_e": 0.11, "electronic_energy_to_part_the_unrelaxed_fragments_kJ_per_mol": 111, "their_relaxation_afterwards_kJ_per_mol": {"the rest": 0, "the ligand": -1}}, "ceilings_on_the_rate": {"method": "A rough ceiling, as no path was searched: the equilibrium constant, times the rate at which the two products would rejoin if every collision of hard spheres 5 Å across did so, and at most kT/h. A barrier to rejoining, a change of spin or the need to line up makes the real rate lower, perhaps by powers of ten. It's the forward rate alone, in the high-pressure limit, so a small molecule at a reactor's pressure can be far slower, and a surface far faster. The rates aren't checked against measurements, and an error of 10 kJ/mol changes one 8-fold at 300 °C. The methods share their entropies, whose error can be tenfold too, and isn't in the spread.", "200 °C": {"log10_of_the_rate_per_s": {"ωB97M-V": 6.6, "PBE0-D3(BJ)": 6.1, "r²SCAN-D4": 5.6, "ωB97M(2)": 6.3, "CCSD(T)": 6.7}, "spread_across_methods_in_powers_of_ten": 1.1, "in_ωB97M-V": {"set_by": "the products' parting", "ΔH_kJ_per_mol": 94, "log10_of_the_prefactor_of_exp(−ΔH/RT)_per_s": 17.0}}, "300 °C": {"log10_of_the_rate_per_s": {"ωB97M-V": 8.4, "PBE0-D3(BJ)": 8.0, "r²SCAN-D4": 7.5, "ωB97M(2)": 8.1, "CCSD(T)": 8.5}, "spread_across_methods_in_powers_of_ten": 0.9, "in_ωB97M-V": {"set_by": "the products' parting", "ΔH_kJ_per_mol": 93, "log10_of_the_prefactor_of_exp(−ΔH/RT)_per_s": 16.8}}, "400 °C": {"log10_of_the_rate_per_s": {"ωB97M-V": 9.6, "PBE0-D3(BJ)": 9.3, "r²SCAN-D4": 8.9, "ωB97M(2)": 9.4, "CCSD(T)": 9.7}, "spread_across_methods_in_powers_of_ten": 0.8, "in_ωB97M-V": {"set_by": "the products' parting", "ΔH_kJ_per_mol": 91, "log10_of_the_prefactor_of_exp(−ΔH/RT)_per_s": 16.7}}}, "species": [{"species": "SnH2(NH2Me)", "name": "dihydrido(methylamine)tin", "formula": "CH7NSn", "spin": "singlet", "starts_relaxed": {"by the learned potential": 40, "by DFT, until clearly higher": 2}, "in_PBE0-D3(BJ)": {"bonds_to_the_centre": [{"ligand": "H", "count": 2, "distances_Å": {"Sn–H": 1.783}, "bond_order": 0.95, "relaxed_force_constant_N_per_m": 163, "ligand's_intrinsic_charge_e": -0.19}, {"ligand": "NH2Me", "count": 1, "distances_Å": {"Sn–N": 2.365}, "bond_order": 0.45, "relaxed_force_constant_N_per_m": 82, "ligand's_intrinsic_charge_e": 0.25}], "angles_degrees": {"H–Sn–H": [92], "H–Sn–N": [83, 84]}, "centre's_charge_e": {"intrinsic": 0.13, "Bader": 0.79}, "dipole_moment_D": 4.68, "highest_filled_level_eV": -5.57, "orbital_gap_eV": 4.57, "zero_point_energy_kJ_per_mol": 207.4, "entropy_at_298_K_J_per_mol_K": 333, "strongest_harmonic_infrared_bands_[cm⁻¹,km/mol]": [[646, 42], [764, 97], [993, 88], [1674, 985], [3053, 40]], "atoms_Å": "Sn 0.000 0.000 0.000; H -0.001 0.689 -1.645; H -1.312 1.093 0.511; C -1.340 -2.290 -1.865; N -1.764 -1.329 -0.847; H -0.850 -1.748 -2.672; H -2.173 -2.868 -2.273; H -0.613 -2.974 -1.427; H -2.233 -1.792 -0.079; H -2.412 -0.652 -1.229"}}, {"species": "SnH2", "name": "tin dihydride", "formula": "H2Sn", "spin": "singlet", "spins_tried": ["singlet", "triplet"], "starts_relaxed": {"by the learned potential": 18, "by DFT, until clearly higher": 6}, "in_PBE0-D3(BJ)": {"bonds_to_the_centre": [{"ligand": "H", "count": 2, "distances_Å": {"Sn–H": 1.774}, "bond_order": 0.97, "relaxed_force_constant_N_per_m": 176, "ligand's_intrinsic_charge_e": -0.16}], "angles_degrees": {"H–Sn–H": [91]}, "centre's_charge_e": {"intrinsic": 0.32, "Bader": 0.84}, "dipole_moment_D": 0.67, "highest_filled_level_eV": -6.62, "orbital_gap_eV": 3.63, "zero_point_energy_kJ_per_mol": 25.4, "entropy_at_298_K_J_per_mol_K": 230, "strongest_harmonic_infrared_bands_[cm⁻¹,km/mol]": [[786, 76], [1730, 846]], "atoms_Å": "Sn 0.000 0.000 0.000; H 1.169 0.105 -1.330; H 1.075 -1.102 0.882"}}, {"species": "MeNH2", "name": "methylamine", "formula": "CH5N", "smiles": "CN", "spin": "singlet"}], "run_times": ["search over shapes, conformers and spins, with the learned potential OrbMol-v2, 3 runs (3 to 10 atoms): 12 to 54 s each on 4 vCPUs (AMD EPYC, Intel Xeon).", "PBE0-D3(BJ) relaxations and vibrations, in the DFT code, 3 runs (3 to 10 atoms): 18 to 107 s each on 4 vCPUs (AMD EPYC).", "single points in four functionals, with PBE0's charges and bond orders, in the DFT code, 3 runs (3 to 10 atoms): 11 to 54 s each on 4 vCPUs (AMD EPYC).", "PBE0 single points without and with spin–orbit coupling, in the DFT code, 3 runs (3 to 10 atoms): 3 to 9 s each on 4 vCPUs (AMD EPYC).", "CCSD(T) in a triple-zeta basis, and MP2 in a quadruple-zeta one, in the DFT code (10 atoms): 28 s on 8 vCPUs (AMD EPYC).", "CCSD(T) in a triple-zeta basis, and MP2 in a quadruple-zeta one, in the DFT code, 2 runs (3 to 7 atoms): 5 to 6 s each on 4 vCPUs (AMD EPYC).", "PBE0-D3(BJ) single points of the two unrelaxed fragments, in the DFT code (3 atoms): 6 s on 4 vCPUs (AMD EPYC)."]}